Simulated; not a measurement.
{"series": "Crystals of M2(C7H17N2O)2(OEt)6 (C7H17N2O is CN(C)CC([O-])CN(C)C; OEt is CC[O-])", "what_changes": "the metal M, or the crystal's form", "about": "These values are gathered from the members' own records, and the series may have further members that aren't given here. A pair of members is compared in the methods that have both. The methods disagree on it if two put it in opposite orders, each by more than any stated margin, and it's otherwise too close to tell if one is within that margin. Signs are counted likewise. A percentage is null where the mean size is within the margin. Agreement between methods doesn't show that they're right.", "quantities": [{"quantity": "the static energy of sublimation, in kJ/mol", "methods_and_checks": ["Plane-wave PAW DFT in VASP 6.6.1, at 520 eV, without spin–orbit coupling. rev-vdW-DF2 relaxed the crystal, with its cell and in its starting symmetry unless a mode at Γ proved clearly unstable, and the free molecule. r²SCAN-D4, r²SCAN+rVV10 and, in all but the dearest crystals, PBE0-D4 are single points on those structures. The compound is taken to stay this crystal and to evaporate whole: melting, other crystal forms, the loss of a ligand and decomposition weren't calculated, so a value doesn't show that it can be sublimed. In a check against measurements, rev-vdW-DF2 met our marks for enthalpies and temperatures, but missed our mark for changes between like compounds. They're mostly halides, carbonyls, cyclopentadienyls and β-diketonates, with no amide or alkoxide. Some vibrations, single points and gases' shapes were redone after its first scores. On 69 measured crystals the enthalpy's mean error was 13% in rev-vdW-DF2, 13% in r²SCAN-D4, 19% in r²SCAN+rVV10 and 11% in PBE0-D4, with biases of +8%, +3%, +17% and +3%. Part of that is the measurements', as two of one compound differ by 13% on average, in the 39 that have several. In rev-vdW-DF2 the change between 92 like pairs was off by 14 kJ/mol (81% of its mean size), with the right sign in 40 of the 53 changes of 10 kJ/mol or more. On 29, the kelvins at which a measured pressure is reached were off by 8%, 12%, 8% and 12%, in that order of methods, and the pressures by a mean 1.0, 1.6, 1.0 and 1.7 powers of ten. For the 16 metal-organics, hypothetical packings included, log10 of the calculated pressure over the measured one averaged +1.2, +1.9, +0.1 and +2.4, and 9 M(acac)3's entropies of sublimation were 12 to 20% too high, which r²SCAN+rVV10's high enthalpies offset. Hypothetical packings were off by 24% in 25 enthalpies and 15% in 6 temperatures, in rev-vdW-DF2. The worst temperature, ZrBr4's, was off by -44%."], "members": [{"member": "Zr2(C7H17N2O)2(OEt)6 in P-1, hypothetical, packed as its analogue in COD 7003109", "rev-vdW-DF2": 194.9, "r²SCAN-D4": 169.6, "r²SCAN+rVV10": 203.6, "PBE0-D4": 154.7}, {"member": "Hf2(C7H17N2O)2(OEt)6 in P-1, hypothetical, packed as its analogue in COD 7003109", "rev-vdW-DF2": 196.6, "r²SCAN-D4": 170.7, "r²SCAN+rVV10": 205.6, "PBE0-D4": 155.5}], "agreement": {"margin": 2.0, "all methods": {"on_each_member's_sign": {"agree": 2, "disagree": 0}, "on_each_pair's_order": {"agree": 0, "disagree": 0, "too_close_to_tell": 1}}, "r²SCAN-D4 against rev-vdW-DF2": {"on_each_member's_sign": {"agree": 2, "disagree": 0}, "on_each_pair's_order": {"agree": 0, "disagree": 0, "too_close_to_tell": 1}, "mean_difference": -25.6, "mean_absolute_difference_as_percent_of_the_mean_size": 13.1, "mean_absolute_difference_in_changes_between_members_as_percent_of_their_mean_size": null}, "r²SCAN+rVV10 against rev-vdW-DF2": {"on_each_member's_sign": {"agree": 2, "disagree": 0}, "on_each_pair's_order": {"agree": 0, "disagree": 0, "too_close_to_tell": 1}, "mean_difference": 8.85, "mean_absolute_difference_as_percent_of_the_mean_size": 4.5, "mean_absolute_difference_in_changes_between_members_as_percent_of_their_mean_size": null}, "PBE0-D4 against rev-vdW-DF2": {"on_each_member's_sign": {"agree": 2, "disagree": 0}, "on_each_pair's_order": {"agree": 0, "disagree": 0, "too_close_to_tell": 1}, "mean_difference": -40.7, "mean_absolute_difference_as_percent_of_the_mean_size": 20.8, "mean_absolute_difference_in_changes_between_members_as_percent_of_their_mean_size": null}}}]}